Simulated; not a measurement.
{"formula": "Tl2PdBr3Cl", "space_group": "Amm2", "property": "relaxed structure and formation energy", "method": {"name": "r²SCAN+rVV10", "program": "our DFT code"}, "notes": ["A learned potential took the relaxation's first steps, and DFT finished it. No distortion of lower symmetry was looked for, except any that an order of spins or orbitals brings, so the crystal may be unstable against one.", "The values with spin–orbit coupling rest on a further run, with no atom moved. All the others leave it out. In our tests on six compounds, our DFT code and VASP differed by 0.01 eV per atom on average in the coupling's effect on the formation energy.", "The hull is built from a list of measured and predicted phases of these elements, in the same method. Most of those were relaxed by a learned potential and then loosely by DFT, which in a few left the potential's cell as it was.", "In our tests the cohesive energies of 22 transition metals missed by 0.4 eV per atom on average, and a compound carries its elements' errors in proportion.", "Without spin–orbit coupling, which lowers free atoms of Tl, Pb, Bi and Po, the cohesive energy is too high.", "A label such as Br1 counts that element's sites, in the structure's order.", "Our list of phases has no other structure of this formula, so none was compared."], "caution": "Some of these results are doubtful; see the notes after them.", "structure": {"cell": {"a": 4.228, "b": 10.113, "c": 10.563}, "sites": [["Tl", "4d", 0, 0.2413, 0], ["Pd", "2b", 0.5, 0, 0.2501], ["Br", "2b", 0.5, 0, 0.4808], ["Br", "4e", 0.5, 0.2428, 0.2498], ["Cl", "2b", 0.5, 0, 0.0296]], "relaxed_in": "r²SCAN+rVV10", "before_relaxation": {"source": "a calculated one from the Open Quantum Materials Database", "space_group": "Amm2", "cell": {"a": 4.379, "b": 10.418, "c": 10.719}, "sites": [["Tl", "4d", 0, 0.2415, 0], ["Pd", "2b", 0.5, 0, 0.2493], ["Br", "2b", 0.5, 0, 0.4787], ["Br", "4e", 0.5, 0.2371, 0.2481], ["Cl", "2b", 0.5, 0, 0.0304]]}}, "values": {"formation_energy_eV_per_atom": -0.791, "energy_above_hull_meV_per_atom": 11, "cohesive_energy_eV_per_atom": 2.92, "band_gap_eV": 0.7, "gap_is_direct": false, "least_direct_gap_eV": 1.28, "density_g_per_cm3": 5.81, "volume_Å3_per_atom": 32.26, "magnetic_order": "none", "formation_energy_with_spin_orbit_eV_per_atom": -0.738, "band_gap_with_spin_orbit_eV": 0.66, "least_direct_gap_with_spin_orbit_eV": 1.19, "dimensions_of_bonding": 3, "is_polar": true, "nearest_neighbours_Å": {"Pd–Cl": 2.33, "Pd–Br": 2.44, "Tl–Cl": 3.24}, "neighbours": {"Tl": "2 Cl at 3.24 Å and 6 Br (2 at 3.37, 2 at 3.38 and 2 at 3.39 Å) [TlCl₂Br₆ cube]", "Pd": "1 Cl at 2.33 Å and 3 Br (1 at 2.44 and 2 at 2.46 Å) [PdClBr₃ square]", "Br1": "1 Pd at 2.44 Å and 4 Tl at 3.37 Å", "Br2": "1 Pd at 2.46 Å and 4 Tl (2 at 3.38 and 2 at 3.39 Å)", "Cl": "1 Pd at 2.33 Å and 4 Tl at 3.24 Å"}, "lowest_mixture_of_other_formulas": [{"formula": "Tl3PdBr5", "space_group": "Pbca", "share_of_atoms": 0.6, "formation_energy_eV_per_atom": -0.781, "structure_is_from": "the Materials Project"}, {"formula": "Tl3PdCl5", "space_group": "Pbca", "share_of_atoms": 0.257, "formation_energy_eV_per_atom": -1.075, "structure_is_from": "the Materials Project"}, {"formula": "PdBr2", "space_group": "P2_1/c", "share_of_atoms": 0.143, "formation_energy_eV_per_atom": -0.4, "structure_is_by_analogy": true}], "energy_above_that_mixture_meV_per_atom": 11}, "notes_on_the_results": {"notes": ["Through its 6 Br and 2 Cl, Tl shares faces with 2 Tl, edges with 4 Tl and 4 Pd, and corners with 8 Tl. Through its 3 Br and 1 Cl, Pd shares edges with 8 Tl.", "The formation energy is relative to hcp Tl, fcc Pd (ferromagnetic in r²SCAN+rVV10, unlike the real metal; the moments lower that metal by about 10 meV per Pd atom), solid Br₂ and Cl₂ molecules.", "The relaxed crystal is itself among the listed phases, one from OQMD.", "No moments survive from a start with parallel spins.", "The band gap is indirect, from Γ to the zone-boundary point k = (0, 0, 1). The least direct gap lies at a point near k = (0.16, 0, 1). Here k is in the reciprocal axes of the conventional cell.", "In our tests on compounds of Rh, Ir, Pd, Pt or Au with oxygen or a halogen, so narrow a gap in r²SCAN+rVV10 was typically 45 to 65% narrower than HSE06's, which may itself be too wide."], "on_the_method": {"known_error": "On compounds with a large volume per atom in our tests, it missed measured formation enthalpies by 0.06 eV per atom and volumes by 1.7% on average. Its competing phases and elements may have used any of our builds. Put on one zero, their energies agreed within 0.13 meV per atom in nine of ten, but about one magnetic run in fifty ended in another state."}}, "run_times": {"relaxation_and_ground_state": ["The learned potential PET-MAD, first guess at the structure, which DFT may not use (7 atoms): 10 s on 4 vCPUs (AMD EPYC).", "Our DFT code, r²SCAN+rVV10 single point, 3 runs (7 atoms): from 11 s (54 k-points) to 26 s (192 k-points) on 4 vCPUs (Intel Xeon), summing to 51 s.", "Our DFT code, r²SCAN+rVV10 relaxation (7 atoms, 72 k-points, 7 steps): 21 s on 4 vCPUs (Intel Xeon).", "Our DFT code, r²SCAN+rVV10 relaxation (7 atoms, 168 k-points, 2 steps): 12 s on 16 vCPUs (Intel Xeon).", "Our DFT code, r²SCAN+rVV10 single point with band energies (7 atoms, 90 k-points, bands at 102 k-points): 6 s on 16 vCPUs (AMD EPYC).", "Our DFT code, r²SCAN+rVV10 single point with band energies (7 atoms, 90 k-points, bands at 15 k-points): 15 s on 4 vCPUs (Intel Xeon).", "Our DFT code, r²SCAN+rVV10+SOC single point with band energies (7 atoms, 54 k-points, bands at 11 k-points): 9 s on 16 vCPUs (AMD EPYC).", "Together these used 14 vCPU-minutes."]}}